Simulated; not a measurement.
{"formula": "ZrIn2Al", "space_group": "I-4m2", "property": "Bader charges", "method": {"name": "r²SCAN, with Bader's analysis of the density", "program": "our DFT code", "known_error": "In our tests on over 100 crystals, our DFT code's and VASP's mean charges of an element differed by 0.01 e in the median, and by about 0.3 e at most, in perchlorates, where our DFT code's match a calculation with all the electrons."}, "notes": ["Sites are numbered by element in the order of the structure's list, and are given only where an element's atoms differ by 0.05 e or more.", "A Bader charge is not an oxidation state: in a salt it's usually smaller, and in an alloy it also counts how the atoms share the space.", "Our own script averages the atoms' charges, and gives any maximum of the density on a bond between two like atoms of a non-metal or metalloid to those atoms.", "Electrons between the atoms, as in an electride, count as an atom's unless the density has a maximum there."], "structure": {"cell": {"a": 4.167, "c": 9.578}, "sites": [["Zr", "2a", 0, 0, 0], ["In", "2b", 0, 0, 0.5], ["In", "2c", 0, 0.5, 0.25], ["Al", "2d", 0, 0.5, 0.75]], "relaxed_in": "r²SCAN", "starting_structure": "a calculated one from the Alexandria database"}, "values": {"mean_charges_e": {"Zr": 1.13, "In": -0.57, "Al": 0.02}, "charges_of_unlike_sites_e": {"In1": -0.53, "In2": -0.62}, "mean_basin_volumes_Å3": {"Zr": 17.1, "In": 23.8, "Al": 18.4}}, "ground_state": {"method": "r²SCAN", "program": "our DFT code", "energy_above_hull_meV_per_atom": 74, "magnetic_order": "none"}, "run_times": {"this_property": ["Our DFT code, r²SCAN single point with Bader charges (4 atoms, 3,087 k-points): 35 s on 4 vCPUs (Intel Xeon)."]}}